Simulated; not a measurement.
{"material": "Fddd TiGe₂(111) on Cmmm BiTi₈O₇(010)", "family": "joints between two conductors", "design": {"substrate": "BiTi8O7", "film": "TiGe2", "fit": 1}, "method": "One abrupt interface between two stoichiometric slabs in vacuum, at 0 K, with the film strained to the substrate. Indices are on the axes of each space group's standard setting. Each crystal was relaxed beforehand in r²SCAN+rVV10 in VASP. The learned potential PET-MAD ranked its faces and endings, and with D3 chose the arrangement, and but for magnetic metals and some other magnets set the film's thinning and inner displacements and each slab's far face, which DFT holds as they are. r²SCAN+rVV10 in our DFT code (PAW, 480 eV, dipole correction) relaxed up to 6 Å on each side of the interface, and the same atoms of each slab alone, for up to three pairs of endings. The values are those of the pair with the highest work of separation less the cost of its two cuts, which is the potential's less what the bare slabs gain in DFT.", "check_against_measurements": {"summary": "The works were compared with published values for 30 pairs. The 6 pairs of solid elements, whose values rest on estimated surface energies, were 0.27 J/m² off (root mean square), but the 24 of a metal on a carbide, nitride or boride, mostly measured as liquid drops and then raised by 28% (the median by which the solid metals' calculated surface energies exceed their liquids' measured surface tensions), were 1.3 J/m² too high on average, and their differences hardly beat predicting none (1.15 against 1.26 J/m²). The work functions of 41 faces, nearly all of elements, were 0.31 eV off, and 0.11 eV too low on average. Works between other compounds, and the distance, are unchecked. About a fifth of the library was added after this comparison: most of its magnets, ordered alloys and semimetals, every crystal of over 24 atoms, and those with Pr, Nd or a noble gas.", "properties": {"work of separation": {"bar": "missed, with an error in a change of 1.18 J/m², against a bar of 0.45 and 1.44 for predicting no change", "least_change_taken_as_resolved": "1.45 J/m²"}, "contact potential": {"bar": "missed, with an error in a change of 0.41 eV, against a bar of 0.30 and 0.82 for predicting no change", "least_change_taken_as_resolved": "0.45 eV"}}}, "warnings": ["Nothing tests how far the two crystals would react in time, or whether this interface could be grown. Other faces, endings or oxygen contents can give very different values."], "substrate": {"formula": "BiTi8O7", "space_group": "Cmmm", "lattice_lengths_A": [7.797, 16.784, 3.012], "face": "(010)", "cells_in_the_ending": 1, "outer_planes_before_relaxing": "BiTi₂O, O₂ at 2.0 Å, Ti₂O at 2.9 Å", "on_the_relaxed_bare_face": "each element's outermost atom lies at a depth of 0.0 Å for Bi, 0.1 Å for O and 0.5 Å for Ti", "bare_work_function_eV": 3.2}, "film": {"formula": "TiGe2", "space_group": "Fddd", "lattice_lengths_A": [5.016, 8.589, 8.74], "face": "(111)", "cells_in_the_ending": 1, "outer_planes_before_relaxing": "Ge, Ge at 1.0 Å, Ti at 1.3 Å, Ti at 2.3 Å", "on_the_relaxed_bare_face": "each element's outermost atom lies at a depth of 0.0 Å for Ge and 1.1 Å for Ti", "note": "The lattice lengths are the unstrained crystal's, and the bare levels the strained film's.", "bare_work_function_eV": 4.45}, "fit": "2 cells of TiGe₂(111) on 2 of BiTi₈O₇(010), with [01-1] along [001], in 47.0 Å² and 100 atoms; the film is strained by −0.9% and −2.3% in the plane and +1.4% along its normal", "values": {"work_of_separation_J_per_m2": 1.52, "shortest_distance_across_A": 2.53, "contact_potential_eV": 1.24}, "standard_errors": {}, "definitions": {"work_of_separation_J_per_m2": "The energy to part the interface into two relaxed slabs, with the film still strained.", "shortest_distance_across_A": "The shortest distance between an atom of the substrate and one of the film.", "contact_potential_eV": "The film's work function less the substrate's, on the bare faces that join."}, "search": ["the learned potential PET-MAD, with D3's dispersion, relaxed 32 placings of 2 pairs of endings, and has a work of separation of 1.59 J/m² for this one", "BiTi₈O₇ ends, before relaxing and in one cell of its face, in BiTi₂O, O₂ at 2.0 Å, Ti₂O at 2.9 Å", "TiGe₂ ends, before relaxing and in one cell of its face, in Ge, Ge at 1.0 Å, Ti at 1.3 Å, Ti at 2.3 Å"], "other_endings": ["in the same DFT with BiTi₈O₇ ending in O₂, Ti₂O at 0.9 Å, Ti at 1.4 Å, Ti at 3.0 Å, which ranks 0.86 J/m² behind: contact potential +0.27 eV and work of separation 0.63 J/m², with a bare work function of 4.17 eV for BiTi₈O₇ and Ti–O nearest across (its joined cell's furthest atom, of Ge, moved 1.13 Å)"], "bonding": "shortest distance across 2.53 Å (Ge–Ti, the film's atom first); contacts within 1.17 times their covalent radii and 0.7 Å of both atoms' shortest: Ge–Ti 19.2 per nm² at 2.53–3.07 Å, Ge–Bi 4.3 per nm² at 3.09–3.11 Å, Ti–Bi 2.1 per nm² at 3.46 Å, Ti–Ti 2.1 per nm² at 3.47 Å", "structure": {"cell_A": [[6.024, 0.0, 0.0], [0.0, 7.797, 0.0], [0.0, 0.0, 40.96]], "symbols": "O O Ti Ti O Ti Ti O Ti Ti O O Bi Ti Ti O O O Ti Ti O Ti Ti O Ti Ti O O Bi Ti Ti O O O Ti Ti O Ti Ti O Ti Ti O O Bi Ti Ti O O O Ti Ti O Ti Ti O Ti Ti O O Bi Ti Ti O Ge Ge Ti Ti Ge Ge Ge Ge Ti Ti Ge Ge Ge Ge Ti Ti Ge Ge Ge Ge Ti Ti Ge Ge Ge Ge Ti Ti Ge Ge Ge Ge Ti Ti Ge Ge", "substrate_atoms": 64, "positions_from_the_learned_potential_A": [[1.51, 5.39, 6.59], [1.51, 2.41, 6.59], [0.0, 6.32, 7.4], [0.0, 1.49, 7.4], [1.51, 0.01, 7.5], [1.51, 3.9, 7.8], [1.51, 0.0, 9.48], [1.51, 3.91, 9.83], [0.0, 5.33, 9.95], [0.0, 2.48, 9.95], [1.51, 6.39, 10.85], [1.51, 1.42, 10.85], [0.0, 3.9, 12.85], [1.51, 1.37, 12.85], [1.51, 6.43, 12.85], [0.0, 7.8, 12.85], [1.51, 1.37, 14.86], [1.51, 6.42, 14.86], [0.0, 2.47, 15.72], [0.0, 5.33, 15.72], [1.51, 3.9, 15.82], [1.51, 7.8, 16.28], [1.5, 3.87, 17.82], [1.55, 7.8, 18.24], [0.01, 1.43, 18.36], [6.01, 6.37, 18.34], [1.5, 2.49, 19.25], [1.53, 5.29, 19.14], [6.02, 7.79, 20.95], [1.47, 5.25, 21.1], [1.5, 2.6, 21.36], [6.02, 3.97, 21.13], [4.52, 5.39, 6.59], [4.52, 2.41, 6.59], [3.02, 6.32, 7.4], [3.02, 1.49, 7.4], [4.52, 0.01, 7.5], [4.52, 3.9, 7.8], [4.52, 0.0, 9.48], [4.52, 3.91, 9.83], [3.02, 5.33, 9.95], [3.02, 2.48, 9.95], [4.52, 6.39, 10.85], [4.52, 1.42, 10.85], [3.01, 3.9, 12.85], [4.52, 1.37, 12.85], [4.52, 6.43, 12.85], [3.01, 7.8, 12.85], [4.52, 1.37, 14.86], [4.52, 6.42, 14.86], [3.01, 2.47, 15.72], [3.01, 5.33, 15.72], [4.52, 3.9, 15.82], [4.52, 7.8, 16.28], [4.52, 3.9, 17.83], [4.47, 0.01, 18.25], [3.0, 1.46, 18.37], [3.03, 6.35, 18.34], [4.53, 2.49, 19.22], [4.5, 5.31, 19.22], [2.99, 0.02, 21.68], [4.49, 5.27, 21.31], [4.51, 2.67, 21.22], [3.0, 3.89, 20.94], [2.94, 1.27, 34.37], [0.41, 1.1, 33.74], [1.53, 3.39, 33.27], [4.61, 2.65, 32.42], [2.56, 1.11, 31.9], [2.66, 4.21, 31.1], [0.57, 2.69, 30.71], [3.64, 1.88, 29.71], [1.61, 0.33, 29.4], [1.65, 3.41, 28.48], [5.7, 1.83, 28.07], [2.67, 0.92, 27.12], [3.58, 3.33, 26.75], [0.74, 2.59, 25.77], [1.66, 4.95, 25.64], [1.63, 0.23, 24.53], [2.86, 2.4, 23.89], [5.86, 1.91, 23.4], [5.95, 5.17, 34.37], [3.42, 4.99, 33.74], [4.54, 7.29, 33.27], [1.6, 6.55, 32.42], [5.57, 5.01, 31.9], [5.67, 0.31, 31.1], [3.58, 6.59, 30.71], [0.63, 5.78, 29.71], [4.63, 4.23, 29.4], [4.66, 7.32, 28.48], [2.69, 5.75, 28.03], [5.64, 4.88, 27.16], [0.53, 7.24, 26.72], [3.7, 6.49, 25.49], [4.69, 1.05, 25.52], [4.74, 4.07, 24.6], [5.91, 6.23, 23.93], [2.67, 4.97, 23.33]], "relaxed_positions_A": [[1.51, 5.39, 6.59], [1.51, 2.41, 6.59], [0.0, 6.32, 7.4], [0.0, 1.49, 7.4], [1.51, 0.01, 7.5], [1.51, 3.9, 7.8], [1.51, 0.0, 9.48], [1.51, 3.91, 9.83], [0.0, 5.33, 9.95], [0.0, 2.48, 9.95], [1.51, 6.39, 10.85], [1.51, 1.42, 10.85], [0.0, 3.9, 12.85], [1.51, 1.37, 12.85], [1.51, 6.43, 12.85], [0.0, 7.8, 12.85], [1.51, 1.37, 14.86], [1.51, 6.42, 14.86], [0.0, 2.47, 15.72], [0.0, 5.33, 15.72], [1.51, 3.9, 15.82], [1.51, 7.8, 16.28], [1.52, 3.86, 17.82], [1.55, 7.79, 18.26], [0.02, 1.42, 18.36], [6.02, 6.37, 18.34], [1.51, 2.46, 19.23], [1.51, 5.3, 19.14], [6.03, 7.78, 21.04], [1.49, 5.16, 21.11], [1.55, 2.53, 21.45], [6.05, 3.91, 21.05], [4.52, 5.39, 6.59], [4.52, 2.41, 6.59], [3.02, 6.32, 7.4], [3.02, 1.49, 7.4], [4.52, 0.01, 7.5], [4.52, 3.9, 7.8], [4.52, 0.0, 9.48], [4.52, 3.91, 9.83], [3.02, 5.33, 9.95], [3.02, 2.48, 9.95], [4.52, 6.39, 10.85], [4.52, 1.42, 10.85], [3.01, 3.9, 12.85], [4.52, 1.37, 12.85], [4.52, 6.43, 12.85], [3.01, 7.8, 12.85], [4.52, 1.37, 14.86], [4.52, 6.42, 14.86], [3.01, 2.47, 15.72], [3.01, 5.33, 15.72], [4.52, 3.9, 15.82], [4.52, 7.8, 16.28], [4.52, 3.9, 17.84], [4.49, 0.0, 18.26], [3.01, 1.44, 18.39], [3.04, 6.35, 18.37], [4.55, 2.48, 19.2], [4.54, 5.3, 19.22], [3.02, -0.06, 21.59], [4.49, 5.26, 21.42], [4.53, 2.64, 21.24], [3.04, 3.86, 20.89], [2.78, 1.36, 34.51], [0.25, 1.19, 33.89], [1.37, 3.49, 33.41], [4.45, 2.75, 32.56], [2.4, 1.21, 32.04], [2.49, 4.31, 31.24], [0.41, 2.79, 30.86], [3.48, 1.98, 29.85], [1.45, 0.42, 29.54], [1.51, 3.52, 28.63], [5.56, 1.96, 28.17], [2.5, 1.04, 27.25], [3.43, 3.43, 26.87], [0.64, 2.72, 25.88], [1.54, 5.09, 25.79], [1.53, 0.33, 24.69], [3.09, 2.21, 23.73], [5.77, 1.86, 23.47], [5.79, 5.26, 34.51], [3.26, 5.09, 33.89], [4.38, 7.39, 33.41], [1.44, 6.65, 32.56], [5.41, 5.1, 32.04], [5.51, 0.41, 31.24], [3.42, 6.69, 30.86], [0.47, 5.88, 29.85], [4.47, 4.32, 29.54], [4.52, 7.42, 28.62], [2.56, 5.86, 28.17], [5.49, 4.99, 27.27], [0.37, 7.35, 26.82], [3.61, 6.62, 25.74], [4.54, 1.2, 25.69], [4.61, 4.23, 24.73], [6.25, 5.92, 23.66], [2.51, 4.71, 23.39]], "largest_force_eV_per_A": 0.078}, "run_times": ["structure search with the learned potential PET-MAD and D3 (100 atoms): 163 s on 16 vCPUs (AMD EPYC).", "r²SCAN+rVV10 relaxation of a slab in our DFT code, 5 runs (36 to 100 atoms): 55 to 586 s each on 16 vCPUs (Intel Xeon).", "r²SCAN+rVV10 single point of a slab in our DFT code, 5 runs (36 to 100 atoms): 76 to 403 s each on 16 vCPUs (Intel Xeon)."]}